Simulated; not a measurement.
{"formula": "ScMn3Rh3P4", "space_group": "P-6m2", "property": "magnetic moments under pressure", "method": {"name": "r²SCAN, from cells of slightly less and more volume with the shape and atoms relaxed, at 0 K", "program": "dft", "known_error": "In our tests of r²SCAN on three strongly magnetic metals, the net moment's fall with pressure was within 12% of the measured one in two of them, but three times too small in YFe₂, and in 29 crystals whose d ln m/d ln V was 1 or more, another meta-GGA found no magnetic order in half, and typically differed by a factor of two in the rest."}, "notes": ["The remaining notes are on the crystal's structure and ground state.", "r²SCAN can give a metal moments that are too large, or that the real one lacks, and can choose the wrong order."], "values": {"log_moment_slope_with_log_volume": 1.16, "hydrostatic_bulk_modulus_GPa": 140}, "structure": {"cell": {"a": 7.021, "c": 3.588}, "sites": [["Sc", "1a", 0, 0, 0], ["Mn", "3j", 0.539, 0.461, 0], ["Rh", "3k", 0.1983, 0.8017, 0.5], ["P", "1c", "1/3", "2/3", 0], ["P", "3k", 0.8209, 0.1791, 0.5]], "relaxed_in": "r²SCAN", "starting_structure": "a calculated one, made by putting other elements into a structure from the Materials Project or the Crystallography Open Database and relaxing it with the learned potential PET-OMat"}, "ground_state": {"method": "r²SCAN", "program": "dft", "energy_above_hull_meV_per_atom": 14, "magnetic_order": "antiferromagnetic"}, "notes_on_the_results": {"notes": ["With 2% less and more volume (steps of 0.02 in ln V), and the shape and atoms relaxed, in the same magnetic order, the pressure changes by +2.90 and −2.68 GPa, which is a bulk modulus of 140 GPa. Each 1% of volume changes a by 0.34% and c by 0.33%.", "The integral of the spin density's size, which is 1.06 μB per atom, changes by −2.42% when squeezed and by +2.23% when stretched, so d ln m/d ln V is 1.16."]}, "run_times": {"this_property": ["r²SCAN relaxation in a fixed cell, 5 runs (22 atoms, 7×7×7 k-mesh, spin-polarised): from 23 s (1 step) to 80 s (4 steps) on 16 vCPUs, summing to 3.9 min."]}}